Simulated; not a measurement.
{"formula": "Li4GeS4", "space_group": "Pnma", "property": "relaxed structure and ground state", "method": {"name": "rVV10", "program": "VASP 6.6.1", "in_general": "The crystal is relaxed with density functional theory in VASP, a plane-wave PAW code, using rVV10, a nonlocal van der Waals functional, with spin. DFT starts from a learned potential's guess (PET-MAD or PET-OMat) where that lies near the starting structure, and from the starting structure too where the guess goes far. A few collinear magnetic orders are tried wherever a moment survives, and the relaxation keeps the starting symmetry unless such an order lowers it. All this is at 0 K, for perfectly ordered crystals, without zero-point energy, spin–orbit coupling or a Hubbard U. VASP gives the energies, forces and stresses, and our own optimiser moves the atoms and the cell, with the stress corrected for the finite cutoff."}, "structure": {"cell": {"a": 14.042, "b": 7.737, "c": 6.199}, "sites": [["Li", "4a", 0, 0, 0], ["Li", "4c", 0.0888, 0.25, 0.3745], ["Li", "8d", 0.1779, 0.5012, 0.815], ["Ge", "4c", 0.4102, 0.25, 0.8534], ["S", "4c", 0.0639, 0.25, 0.7686], ["S", "4c", 0.4144, 0.25, 0.2159], ["S", "8d", 0.1578, 0.5099, 0.2176]], "relaxed_in": "rVV10", "starting_structure": "a measured one from the Crystallography Open Database", "before_relaxation": {"space_group": "Pnma", "cell": {"a": 14.034, "b": 7.755, "c": 6.15}, "sites": [["Li", "4a", 0, 0, 0], ["Li", "4c", 0.0873, 0.25, 0.3685], ["Li", "8d", 0.1768, 0.5027, 0.8003], ["Ge", "4c", 0.4108, 0.25, 0.8506], ["S", "4c", 0.061, 0.25, 0.7685], ["S", "4c", 0.4129, 0.25, 0.2034], ["S", "8d", 0.1572, 0.5149, 0.2242]]}}, "values": {"volume_Å3_per_atom": 18.71, "density_g_per_cm3": 2.25, "formation_energy_eV_per_atom": -1.132, "band_gap_eV": 2.2, "least_direct_gap_eV": 2.31, "magnetic_order": "none"}, "measured": ["Measured at an unlisted temperature: a = 14.034 Å, b = 7.755 Å and c = 6.150 Å (Solid State Ionics 154, 789, 2002; COD 1531922). The relaxed volume is 0.6% larger. In the measured cell, the relaxed fractional coordinates put every atom within 0.10 Å of its measured place."], "notes_on_the_results": {"notes": ["Relaxed Li₄GeS₄: space group Pnma, 36 atoms in the primitive cell, 18.71 Å³ per atom, 2.25 g/cm³", "Neighbours: Li1 has 6 S (2 at 2.57, 2 at 2.59 and 2 at 2.88 Å) and 2 Li at 2.75 Å [LiS₆ octahedron, uneven bonds, angles 87 to 93°]. Li2 and Li3 have 4 S at 2.39 to 2.53 Å [LiS₄, with angles of 94 to 124°]. Ge has 4 S (3 at 2.25 and 1 at 2.29 Å) [GeS₄ tetrahedron, angles 106 to 113°]. S1 has 1 Ge at 2.29 Å and 5 Li (1 at 2.47, 2 at 2.53 and 2 at 2.57 Å). S2 has 1 Ge at 2.25 Å and 5 Li (2 at 2.40, 1 at 2.51 and 2 at 2.88 Å). S3 has 1 Ge at 2.25 Å and 4 Li at 2.39 to 2.59 Å. The shortest Li–Ge distance is 3.02 Å.", "Formation energy: −1.132 eV per atom, from bcc Li (space group Im-3m), Ge (space group Fd-3m) and orthorhombic S₈ (space group Fddd).", "Magnetism: no moments survive from a start with parallel spins.", "Band gap (rVV10): 2.20 eV, indirect, from Γ to a point near k = (0, 0, 0.33). The least direct gap is 2.31 eV, at Γ. Here k is in the reciprocal axes of the conventional cell."]}, "run_times": {"this_calculation": ["The learned potential PET-MAD, first guess at the structure, which DFT may not use (36 atoms): 14 s on 4 vCPUs (Intel Xeon).", "VASP, rVV10 single point, 2 runs (36 atoms): 2.2 min (8 k-points, spin-polarised, light settings) and 2.3 min (36 k-points) on 32 vCPUs (Intel Xeon).", "The learned potential PET-OMat, finite-difference Hessian to precondition DFT's relaxation (36 atoms): 11 s on 4 vCPUs (Intel Xeon).", "VASP, rVV10 relaxation (36 atoms, 8 k-points, 3 steps): 3.4 min on 32 vCPUs (Intel Xeon).", "VASP, rVV10 single point with band energies (36 atoms, 18 k-points, bands at 62 k-points): 5.8 min on 32 vCPUs (Intel Xeon).", "Together these used 7.3 vCPU-hours."]}}